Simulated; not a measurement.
{"formula": "La2Zr2O7", "space_group": "C2/m", "property": "point defect", "of": {"defect": "O vacancy", "site": ["O", "2c", 0, 0, 0.5]}, "method": {"name": "r²SCAN supercell at one k-point, searched from several starting structures in PBEsol, corrected for its size, and set against HSE06's band edges", "program": "VASP 6.6.1, with our DFT code for the band edges and the permittivity, and pydefect 0.10.1 for the correction", "known_error": "Seven anion vacancies' levels were 0.6 eV from measured ones on average; formation energies were 0.5 eV off for Schottky and Frenkel pairs, nearly all in halides, and a like calculation of neutral oxygen vacancies was 0.8 eV off."}, "notes": ["The remaining notes are on the crystal's structure and ground state.", "The gap in r²SCAN is typically 20 to 30% too narrow, by our tests."], "caution": "Some of these results are doubtful; see the notes after them.", "structure": {"cell": {"a": 7.189, "b": 10.04, "c": 5.651, "beta": 100.51}, "sites": [["La", "4g", 0, 0.3072, 0], ["Zr", "4i", 0.2531, 0, 0.4023], ["O", "2c", 0, 0, 0.5], ["O", "4i", 0.4412, 0, 0.7195], ["O", "8j", 0.2327, 0.1642, 0.2057]], "relaxed_in": "r²SCAN", "starting_structure": "a calculated one from the Alexandria database"}, "values": {"host_band_gap_eV": 5.64, "stable_charges": [2, 1, 0, -1, -2], "transition_levels": [{"charges": "+2/+1", "above_valence_band_eV": 3.27, "below_conduction_band_eV": 2.36}, {"charges": "+1/0", "above_valence_band_eV": 4.05, "below_conduction_band_eV": 1.58}, {"charges": "0/-1", "above_valence_band_eV": 5.09, "below_conduction_band_eV": 0.55}, {"charges": "-1/-2", "above_valence_band_eV": 5.36, "below_conduction_band_eV": 0.28}], "formation_energy_with_fermi_level_at_valence_band_top_eV": {"+2": -6.11, "+1": -2.84, "0": 1.22, "-1": 6.3, "-2": 11.66, "-3": 17.51, "-4": 23.69}, "formation_energy_with_fermi_level_in_mid_gap_eV": -0.48, "growth_for_these_energies": {"favours_the_defect": "most", "chemical_potentials_from_elements_at_0_K_eV": {"O": -5.42}, "in_equilibrium_with": ["the phases into which the crystal would decompose, in its place", "solid ZrO₂ from the Materials Project", "solid ZrO (structure by analogy)"]}, "opposite_growth": {"chemical_potentials_from_elements_at_0_K_eV": {"O": -1.1}, "in_equilibrium_with": ["the phases into which the crystal would decompose, in its place", "O₂ gas at 1000 K and 1 bar"], "adds_to_formation_energy_eV": 4.31}, "unpaired_electrons": {"+2": 0, "+1": 1, "0": 0, "-1": 1, "-2": 2}, "capture_of_a_carrier": {"charge_before": 1, "captures": "hole", "zero_phonon_line_eV": 3.28, "relaxation_energy_eV": 1.16, "mean_phonon_energy_meV": 44, "huang_rhys_factor": 26.6, "classical_barrier_to_nonradiative_capture_eV": 0.96, "emission_peak_if_radiative_eV": 2.11, "emission_width_at_300_K_eV": 0.64}}, "ground_state": {"method": "r²SCAN", "program": "our DFT code", "energy_above_hull_meV_per_atom": 156, "magnetic_order": "none"}, "notes_on_the_results": {"notes": ["Charges from +2 to −4 were calculated, in a supercell of 55 atoms whose images lie 9.9 Å apart. There, at one mean-value k-point, away from Γ, VASP relaxed 23 defect structures with PBEsol, and then, with r²SCAN, the best at each charge that the defect held. A relaxation stops, often at its first step in the second functional, once it is predicted to gain under 4 meV more in the first or 8 meV in the second, and that gain is counted. One that runs out of steps may have up to 50 meV left. The size correction (after Kumagai and Oba) uses a static permittivity of 10.1 to 15.3 by axis. Of three sites it is on the one that is lowest at a charge of +2, by 0.46 and 0.48 eV in PBEsol. Its other charges were started only there, and on another site its levels may differ.", "Aligned by the mean electrostatic potential, HSE06's valence-band top lies 0.69 eV below r²SCAN's, and its conduction-band bottom 0.34 eV above r²SCAN's, whose gap is 4.61 eV with the supercell's settings. Unless it is said below, a deep level stays put while those edges move, so its depth changes by that edge's shift.", "At a charge of +2, its 2 nearest Zr (at first 2.00 Å away) move about 0.4 Å outwards. At a charge of +1, with one unpaired electron and 67% of the atoms' spin on two Zr, its 2 nearest Zr (at first 2.00 Å away) move about 0.2 Å outwards. At a charge of 0, its 2 nearest Zr (at first 2.00 Å away) move about 0.05 Å inwards. At a charge of −1, with one unpaired electron and 61% of the atoms' spin on two Zr, its 2 nearest Zr (at first 2.00 Å away) move about 0.2 Å inwards. At a charge of −2, with two unpaired electrons and 55% of the atoms' spin on two Zr, its 2 nearest Zr (at first 2.00 Å away) move about 0.3 Å inwards.", "These energies put the crystal 99 meV per atom above its competing phases of other formulas, so it is taken as level with them, which narrows the chemical potentials' range or fixes them.", "At a charge of +1 the defect can capture a hole from the valence-band top, which frees 3.28 eV. The atoms then move, by 4.0 amu^½ Å in mass-weighted distance, and give 1.16 eV to phonons, so the emission peaks at 2.11 eV. Of that relaxation, 0.42 eV is the correction for the cell's size, mostly for the ions' polarisation beyond it. The motion and its forces are only those within the cell. By the forces that set off that motion, the phonons' mean energy is 44 meV, and so the Huang–Rhys factor is 27. That makes the band 0.53 eV wide at half its height in the cold, and 0.64 eV at 300 K. The two states' parabolas cross 0.96 eV up, which is the classical barrier to capture without light. Any error in HSE06's gap passes into these energies. Stiff modes rule the phonons' mean energy, so the Huang–Rhys factor is a lower bound. The hole is taken from its band's edge, though by this method it first traps itself in this crystal, by 0.74 eV, which would lower the zero-phonon line by as much. In our tests in GaN, this method's emission peaks were 0.15 to 0.9 eV too low.", "Much of the conduction-band bottom lies on La, whose 4f levels r²SCAN misplaces, so the defect's levels are less sure than usual. That near the conduction-band bottom, and at so high a charge, (−1/−2) may not lie in the gap at all, given the error of the correction for the cell's size.", "O₂ is taken as no richer than at 1000 K and 1 bar, and all else is at 0 K. With the Fermi level less than 3.06 eV above the valence-band top its energy is below zero, so it would form until it had pushed the Fermi level back. No growth is in equilibrium with so unstable a crystal. Its own atoms' chemical potentials are on average 0.10 eV higher than those that are used, and one element's may be many times that, which would shift the formation energies, but not the levels.", "At a charge of −3 and −4, where it isn't stable, the last carriers may be the band's own, which only so small a cell holds near the defect. The size correction reaches 2.4 eV, so the energy at a charge of −4 is less sure. The level (−1/−2) lies inside r²SCAN's own conduction band, and would leave the gap if it moved with that edge to HSE06's. Each charge's spin was chosen at a k-point that splits degenerate levels, and in PBEsol unless another came close there, so a higher one may be the true one. HSE06 often makes so wide a gap too narrow, by a few tenths of an eV or, in the widest, by over 2 eV, so levels may lie further from one edge or both than is given, and one just inside the true gap may be missed. The edges' error also passes into the formation energies of charged states, and of those with a shallow or localised carrier.", "The remaining notes are on the crystal's structure and ground state.", "The crystal lies 156 meV per atom above another structure of this formula, a measured one (COD 2002248) in space group Fd-3m."]}, "run_times": {"this_property": ["Our DFT code, r²SCAN single point (11 atoms, 48 k-points): 8 s on 4 vCPUs (AMD EPYC).", "Our DFT code, HSE06 single point with band energies (11 atoms, 30 k-points, bands at 3 k-points): 62 s on 16 vCPUs (AMD EPYC).", "Our DFT code, r²SCAN single point with band energies (11 atoms, 80 k-points, bands at 4 k-points): 9 s on 4 vCPUs (AMD EPYC).", "Our DFT code, r²SCAN DFPT Γ-point phonons, permittivity and Born charges with their ground state (11 atoms, 48 k-points, further k-points of its own for the field's response): 24 s on 16 vCPUs (AMD EPYC).", "pydefect, finite-size charge corrections, 28 runs: 2 to 3 s each on 4 vCPUs, summing to 70 s.", "Its runs, timed or not, include those on the perfect crystal, and any on an element, but not those behind its hull of competing phases."]}}